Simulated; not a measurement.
{"series": "On bare NiO(100), a reagent hands one F to one Ni atom, while the rest of it bonds to an O atom", "what_changes": "the reagent", "about": "These values are gathered from the members' own records, and the series may have further members that aren't given here. A pair of members is compared in the methods that have both. The methods disagree on it if two put it in opposite orders, each by more than any stated margin, and it's otherwise too close to tell if one is within that margin. Signs are counted likewise. A percentage is null where the mean size is within the margin. Agreement between methods doesn't show that they're right.", "quantities": [{"quantity": "the adsorption energy, in eV", "methods_and_checks": ["A model of a step in thermal atomic layer etching. Materials and reagents are varied systematically, so this pair needn't be a known or workable etch. A star marks what is bound to the surface. Each gas is the one written molecule, though some would condense or form dimers, as those of Al and Ga do strongly. Plane-wave PAW DFT on slabs in the DFT code, with no zero-point terms. A learned potential proposed the structures, r²SCAN+rVV10 converged them, and any other method is a single point on those. This sort of step hasn't been checked against measurements on surfaces. RPBE has no dispersion term, so can put a state that dispersion binds, as it does a large adsorbed molecule, far too high. The methods' agreement is therefore also counted without it. A search with twice the effort and another seed led DFT to a highest saddle or a product over 0.1 eV lower in 8 of 28 repeated cases (by up to 1.19 eV), and to another sort of outcome in 3. On bare oxides alone, it found a lower one in 4 of 7. Products in which the halogen has also taken the site of one of the surface's O weren't sought, so the series leave out the few that turned up. "], "members": [{"member": "NbF₅", "note": "O* + NbF₅ → O–NbF₄* + F*. The gas is bound as an adduct, by its Nb to the surface's O. HSE06-D3(BJ) is less sure here. Its own record lists a doubt.", "r²SCAN+rVV10": -2.73, "HSE06-D3(BJ)": -2.59, "rev-vdW-DF2": -1.99, "RPBE": -0.65}, {"member": "SF₄", "note": "O* + SF₄ → O–SF₃* + F*. The gas is bound as an adduct, by its S to the surface's O. HSE06-D3(BJ) is less sure here. Its own record lists a doubt.", "r²SCAN+rVV10": -1.16, "HSE06-D3(BJ)": -0.84, "rev-vdW-DF2": -0.81, "RPBE": 0.2, "ωB97M-V": -0.88}], "agreement": {"margin": 0.03, "all methods but RPBE": {"on_each_member's_sign": {"agree": 2, "disagree": 0}, "on_each_pair's_order": {"agree": 1, "disagree": 0}}, "all methods": {"on_each_member's_sign": {"agree": 1, "disagree": 1}, "on_each_pair's_order": {"agree": 1, "disagree": 0}}, "HSE06-D3(BJ) against r²SCAN+rVV10": {"on_each_member's_sign": {"agree": 2, "disagree": 0}, "on_each_pair's_order": {"agree": 1, "disagree": 0}, "mean_difference": 0.23, "mean_absolute_difference_as_percent_of_the_mean_size": 11.8, "mean_absolute_difference_in_changes_between_members_as_percent_of_their_mean_size": 11.5}, "rev-vdW-DF2 against r²SCAN+rVV10": {"on_each_member's_sign": {"agree": 2, "disagree": 0}, "on_each_pair's_order": {"agree": 1, "disagree": 0}, "mean_difference": 0.545, "mean_absolute_difference_as_percent_of_the_mean_size": 28.0, "mean_absolute_difference_in_changes_between_members_as_percent_of_their_mean_size": 24.8}, "RPBE against r²SCAN+rVV10": {"on_each_member's_sign": {"agree": 1, "disagree": 1}, "on_each_pair's_order": {"agree": 1, "disagree": 0}, "mean_difference": 1.72, "mean_absolute_difference_as_percent_of_the_mean_size": 88.4, "mean_absolute_difference_in_changes_between_members_as_percent_of_their_mean_size": 45.9}}}]}